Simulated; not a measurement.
{"formula": "MgPdF6", "space_group": "P-31c", "property": "orbital make-up of the electronic states", "method": {"name": "r²SCAN, with Löwdin's projections of the states", "program": "our DFT code", "known_error": "In our tests on 61 crystals, our DFT code and VASP agreed within 0.05 eV on a centre and 1 point on a share nine times in ten, but another choice of orbitals often changes a share by 10 to 60% of itself, and typically moves a centre by 0.1 eV, or by 0.3 for an early metal's d and 0.7 for a metal's p."}, "notes": ["Our DFT code projects the states on free atoms' orbitals, made orthogonal by Löwdin's method, and our own script averages over energy, so counts and shares are approximate.", "A shell's centre is the mean energy of the middle 80% of its filled states, over all its element's atoms, and its marks are the means around their 10% and 90% points. Its count includes its share of the bonds, so a formally empty shell has one too.", "What a shell has below the lowest energy that is counted, as in the 2s bands of N, O and F, is left out, so its count can be short.", "Energies are from the valence-band top, and states are counted down to −12 eV. A shell may have gaps between its marks, so its centre is a mean and needn't be a level. Weight in a distant band can pull a mark far out, and the centre too.", "The shares of the highest filled and the lowest empty state are means over any states that are degenerate with them. Those within 0.3 eV can differ, since a flatter band nearby can outweigh that state.", "The rest of the states lies in shells that aren't named, such as most elements' outer s, or in no orbital, as between the atoms. Most metals' empty p shells aren't projected on, so their neighbours' counts and shares take in part of that weight.", "The remaining notes are on the crystal's structure and ground state.", "In our tests on compounds of Rh, Ir, Pd, Pt or Au with oxygen or a halogen, the gap in r²SCAN was typically 30 to 50% narrower than HSE06's, which may itself be too wide."], "caution": "The crystal's structure or ground state is in some doubt; see the notes after the results.", "values": {"filled_shells": {"Pd 4d": {"electrons_per_atom": 7.5, "centre_eV": -3.43, "lower_mark_eV": -6.0, "upper_mark_eV": -0.3}, "F 2p": {"electrons_per_atom": 5.6, "centre_eV": -2.74, "lower_mark_eV": -5.2, "upper_mark_eV": -1.0}}, "shares_within_0.3_eV_of_the_valence_band_top_percent": {"F 2p": 60, "Pd 4d": 38, "the rest": 2}, "shares_within_0.3_eV_of_the_conduction_band_bottom_percent": {"Pd 4d": 51, "F 2p": 43, "the rest": 6}, "shares_of_the_highest_filled_state_percent": {"F 2p": 62, "Pd 4d": 37, "the rest": 1}, "shares_of_the_lowest_empty_state_percent": {"Pd 4d": 52, "F 2p": 41, "the rest": 7}}, "structure": {"cell": {"a": 4.864, "c": 9.17}, "sites": [["Mg", "2c", "1/3", "2/3", 0.25], ["Pd", "2b", 0, 0, 0], ["F", "12i", 0.0121, 0.3259, 0.1217]], "relaxed_in": "r²SCAN", "starting_structure": "a calculated one from the Alexandria database"}, "ground_state": {"method": "r²SCAN", "program": "our DFT code", "energy_above_hull_meV_per_atom": 8, "magnetic_order": "none"}, "notes_on_the_results": {"notes": ["The remaining notes are on the crystal's structure and ground state.", "The crystal lies 8 meV per atom above another structure of this formula, a measured one (COD 1537398) in space group R-3."]}, "run_times": {"this_property": ["Our DFT code, r²SCAN single point with density of states (16 atoms, 108 k-points, 1,014-point k-mesh for the density of states): 11 s on 16 vCPUs (AMD EPYC)."]}}